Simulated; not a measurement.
{"formula": "ZrFe5Si3", "space_group": "P4/mmm", "property": "altermagnetism and spin splitting", "method": {"name": "r²SCAN", "program": "dft", "known_error": "Its classing of a given order agreed with a second analysis for all 137 antiferromagnets in our tests, so it is as sure as the calculated order and structure."}, "notes": ["These values belong to the calculated collinear order, which may well not be the real one, and another order would have others.", "In the calculated order, spins are parallel out to 5.18 Å, and opposed in all of the Fe2–Fe2 pairs at 5.27 Å and in none of the Fe1–Fe2 pairs at 5.76 Å. An element's sites are numbered as they come in the structure. The real crystal's pattern can be another.", "The remaining notes are on the crystal's structure and ground state.", "r²SCAN puts the magnetic metals Cr, Fe and Co too low in energy beside many of their compounds, so one that has been made can seem unstable, most of all where that element is among its competing phases.", "r²SCAN can give a metal moments that are too large, or that the real one lacks, and can choose the wrong order."], "caution": "The crystal's structure or ground state is in some doubt; see the notes after the results.", "values": {"is_altermagnet": false, "largest_spin_moment_within_a_sphere_μB": 2.57}, "structure": {"cell": {"a": 3.662, "c": 8.728}, "sites": [["Zr", "1a", 0, 0, 0], ["Fe", "1d", 0.5, 0.5, 0.5], ["Fe", "4i", 0, 0.5, 0.3021], ["Si", "1b", 0, 0, 0.5], ["Si", "2h", 0.5, 0.5, 0.1337]], "relaxed_in": "r²SCAN", "starting_structure": "a calculated one, made by putting other elements into a structure from the Materials Project or the Crystallography Open Database and relaxing it with the learned potential PET-OMat"}, "ground_state": {"method": "r²SCAN", "program": "dft", "energy_above_hull_meV_per_atom": 13, "magnetic_order": "antiferromagnetic"}, "notes_on_the_results": {"notes": ["It isn't an altermagnet, since a translation takes one spin's atoms to the other's, which makes the two spins' bands the same at every k-point. None of the orders that were searched is one.", "The remaining notes are on the crystal's structure and ground state.", "The crystal's relaxation moved far from the starting structure."]}}